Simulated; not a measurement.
{"formula": "WS2", "space_group": "P6_3/mmc", "property": "point defect", "of": {"defect": "H on S's site"}, "method": {"name": "DD-RSH-CAM supercell at one k-point, with the atoms relaxed from where r²SCAN+rVV10 left them after a search in PBEsol, and corrected for its size, with r²SCAN+rVV10's changes of energy in a larger supercell of 114 atoms", "program": "VASP 6.6.1, with our DFT code for the band gap and the permittivities, and pydefect 0.10.1 for the correction", "known_error": "This sort of defect wasn't checked systematically, but donors' levels deeper than 0.1 eV were 0.4 eV from measured ones on average, and anion vacancies' 0.2 eV; those tests had no larger supercell and no relaxation in the hybrid. This method failed a later check on impurities of many sorts, though it would have passed without the cases in Ge. It missed 6 of 24 measured levels, and we allowed at most a fifth. With each missed one put at a band edge, it was off by 19% of the gap on average, and a guess of mid-gap by 28%. That leaves out 82 more, which it hadn't settled or hadn't been run for. Of the 17 in hosts other than Ge it missed 3, and was off by 14%, against that guess's 25%."}, "notes": ["Charges from +1 to −3 were calculated, in a supercell of 54 atoms whose images lie 9.5 Å apart. There, at one mean-value k-point, away from Γ, VASP relaxed 16 defect structures with PBEsol, and then, with r²SCAN+rVV10, the best at each charge that the defect held. A relaxation stops, often at its first step in the second functional, once it is predicted to gain under 4 meV more in the first or 8 meV in the second, and that gain is counted. One that runs out of steps may have up to 50 meV left. The size correction (after Kumagai and Oba) uses a static permittivity of 5.4 to 13.3 by axis.", "Only the nearest neighbours are listed, so longer bonds may be left out.", "The remaining notes are on the crystal's structure and ground state.", "The gap in r²SCAN+rVV10 is typically 20 to 30% too narrow, by our tests."], "values": {"host_band_gap_eV": 1.62, "stable_charges": [1, 0, -1], "transition_levels": [{"charges": "+1/0", "above_valence_band_eV": 0.31, "below_conduction_band_eV": 1.31}, {"charges": "0/-1", "above_valence_band_eV": 1.1, "below_conduction_band_eV": 0.52}], "capture_of_a_carrier": {"charge_before": -1, "captures": "hole", "zero_phonon_line_eV": 1.1, "relaxation_energy_eV": 0.19, "mean_phonon_energy_meV": 78, "huang_rhys_factor": null, "classical_barrier_to_nonradiative_capture_eV": 1.07, "emission_peak_if_radiative_eV": 0.9, "emission_width_at_300_K_eV": 0.3}}, "structure": {"cell": {"a": 3.17, "c": 12.492}, "sites": [["W", "2c", "1/3", "2/3", 0.25], ["S", "4f", "1/3", "2/3", 0.6249]], "relaxed_in": "r²SCAN+rVV10", "starting_structure": "a measured one from the Crystallography Open Database"}, "ground_state": {"method": "r²SCAN+rVV10", "program": "our DFT code", "energy_above_hull_meV_per_atom": 0, "magnetic_order": "none"}, "notes_on_the_results": {"notes": ["VASP then relaxed the perfect cell and five of the defect's structures in DD-RSH-CAM, on the same lattice but without dispersion forces. The perfect cell's atoms moved by up to 0.02 Å, which gained 0.17 eV, and the defect's structures were given the same moves beforehand. The valence-band top is the perfect cell's highest level, moved by r²SCAN's step from its k-point to the true top. The gap of 1.62 eV is DD-RSH-CAM's by our DFT code on r²SCAN's structure, plus the 0.01 eV by which relaxing widened it at the cell's k-point. These values leave out spin–orbit coupling, which narrows the ground state's gap by 0.05 eV. DD-RSH-CAM's share of exact exchange falls from 100% at short range to 9% at long range, which is the inverse of the crystal's electronic permittivity, and is half way between at 0.3 Å. Where a band edge is made of d levels whose shell isn't full, DD-RSH-CAM's gap can be far too wide: by 1 to 3 eV in the monoxides from MnO to NiO (Liu et al., 2020, J. Phys.: Condens. Matter 32, 015502). In our tests it is 0.7 eV too wide in TiO₂, whose shell is empty, and in LiCoO₂, whose cobalt has no moment, it is 6.5 eV where HSE06 gives 4.2.", "With r²SCAN+rVV10, VASP also relaxed the states that are stable or nearly so in a larger supercell, of 114 atoms whose images lie 13.8 Å apart, and corrected them likewise. That changed their energies by −0.11 eV at +1, −0.04 eV at 0, −0.11 eV at −1 and −0.20 eV at −2. DD-RSH-CAM wasn't run in that cell, and its energies at those charges are given the same changes.", "As the Fermi level rises through the gap, the defect's charge goes from +1 to 0, then −1. (+1/0) lies 0.31 eV above the valence-band top and 1.31 eV below the conduction-band bottom. (0/−1) lies 1.10 eV above the valence-band top and 0.52 eV below the conduction-band bottom.", "Counting from the valence-band top, the study from r²SCAN+rVV10's energies, in HSE06's gap of 1.6 eV, has (+1/0) at 0.34 eV; (0/−1) at 1.01 eV. That puts (+1/0) 1.24 eV and (0/−1) 0.56 eV below HSE06's conduction-band bottom.", "At a charge of +1, it has 3 W at 2.04 Å, where S had 3 W at 2.39 Å, and lies 0.6 Å off the site. At a charge of 0, with one unpaired electron and 80% of the atoms' spin on two W, it has 3 W at 2.03 to 2.08 Å, where S had 3 W at 2.39 Å, and lies 0.6 Å off the site. At a charge of −1, it has 3 W at 1.77 to 2.55 Å, where S had 3 W at 2.39 Å, and lies 0.7 Å off the site.", "The defect's own relaxation in DD-RSH-CAM gained 0.00 eV at +1, 0.00 eV at 0, 0.00 eV at −1, 0.01 eV at −2 and 0.01 eV at −3.", "At a charge of −1 the defect can capture a hole from the valence-band top, which frees 1.10 eV. The atoms then move, by 1.9 amu^½ Å in mass-weighted distance, and give 0.19 eV to phonons, so the emission peaks at 0.90 eV. By the forces that set off that motion, the phonons' mean energy is 78 meV, and so the Huang–Rhys factor is 2.5. That makes the band 0.29 eV wide at half its height in the cold, and 0.30 eV at 300 K. The two states' parabolas cross 1.1 eV up, which is the classical barrier to capture without light. Any error in DD-RSH-CAM's gap passes into these energies. Stiff modes rule the phonons' mean energy, and far softer ones the atoms' motion, so that Huang–Rhys factor can't be trusted. This hybrid's light wasn't checked against measurement.", "The functionals r²SCAN+rVV10, HSE06 and DD-RSH-CAM agree that this defect can turn positive (a donor level) or negative (an acceptor level), and that it is stable at a charge of +1, 0 and −1. A level counts here however deep it is, and needn't dope the crystal. Of the levels that can be compared, (+1/0) differs most: r²SCAN+rVV10, HSE06 and DD-RSH-CAM put it 22%, 18% and 19% of the way up their gaps, and differ by 4% of the gap. These results aren't independent: each hybrid starts from r²SCAN+rVV10's structures and spins and tries no other charge, and r²SCAN+rVV10 takes HSE06's band edges.", "Across a series of dopants on S's site in this crystal, r²SCAN+rVV10 and HSE06 agree on the trend of the levels that both give as values. Among 6 dopants, 13 pairs of those levels have the same charges and lie at least 5% of the gap apart in some functional, and both put 13 of these pairs in the same order. That leaves out any level that one of them doesn't settle, on which they may agree less. On whether a dopant can turn positive, negative, both or neither anywhere in the gap, they agree for 9 of the 9 whose stable charges both give. DD-RSH-CAM has too few of those levels to be compared."]}, "run_times": {"this_property": ["Our DFT code, r²SCAN DFPT permittivity and Born charges with their ground state (6 atoms, 243 k-points, further k-points of its own for the field's response): 30 s on 4 vCPUs (AMD EPYC).", "Our DFT code, RPA@r²SCAN dielectric matrix at one q-point with its ground state (6 atoms, 9 k-points, 976 empty bands, 150 eV screening cutoff): 7 s on 16 vCPUs (AMD EPYC).", "Our DFT code, DD-RSH-CAM single point (6 atoms, 243 k-points): 22 s on 16 vCPUs (AMD EPYC).", "Our DFT code, DD-RSH-CAM's screened stand-in single point with band energies (6 atoms, 243 k-points, bands at 4 k-points): 52 s on 16 vCPUs (AMD EPYC).", "Our DFT code, r²SCAN single point, 2 runs (6 atoms): 5 s (98 k-points) and 5 s (432 k-points) on 4 vCPUs (AMD EPYC).", "Our DFT code, r²SCAN single point with band energies, 4 runs (6 atoms): from 4 s (98 k-points, bands at 7 k-points) to 5 s (98 k-points, bands at 21 k-points) on 4 vCPUs (AMD EPYC), summing to 18 s.", "Our DFT code, HSE06 single point with band energies (6 atoms, 243 k-points, bands at 4 k-points): 33 s on 16 vCPUs (AMD EPYC).", "Our DFT code, r²SCAN DFPT Γ-point phonons, permittivity and Born charges with their ground state (6 atoms, 243 k-points, further k-points of its own for the field's response): 18 s on 16 vCPUs (AMD EPYC).", "pydefect, finite-size charge corrections, 25 runs: 1 to 4 s each on 4 vCPUs (AMD EPYC), summing to 66 s.", "Its runs, timed or not, include those on the perfect crystal, and the semilocal search for the defect's structures."]}}